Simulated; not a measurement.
{"formula": "Nb2VSi2", "space_group": "P4/mbm", "property": "orbital make-up of the electronic states", "method": {"name": "r²SCAN, with Löwdin's projections of the states", "program": "our DFT code", "known_error": "In our tests on 61 crystals, our DFT code and VASP agreed within 0.05 eV on a centre and 1 point on a share nine times in ten, but another choice of orbitals often changes a share by 10 to 60% of itself, and typically moves a centre by 0.1 eV, or by 0.3 for an early metal's d and 0.7 for a metal's p."}, "notes": ["Our DFT code projects the states on free atoms' orbitals, made orthogonal by Löwdin's method, and our own script averages over energy, so counts and shares are approximate.", "A shell's centre is the mean energy of the middle 80% of its filled states, over all its element's atoms, and its marks are the means around their 10% and 90% points. Its count includes its share of the bonds, so a formally empty shell has one too.", "Energies are from the Fermi level, and states are counted down to −17 eV. A shell may have gaps between its marks, so its centre is a mean and needn't be a level. Weight in a distant band can pull a mark far out, and the centre too.", "Densities of states are of both spins, and are converged to about 5%, except beside narrow peaks and in dips. Those at the Fermi level are averaged over about 0.1 eV, so beside a steep edge they take in its tail.", "The rest of the states lies in shells that aren't named, such as most elements' outer s, or in no orbital, as between the atoms. Most metals' empty p shells aren't projected on, so their neighbours' counts and shares take in part of that weight.", "The remaining notes are on the crystal's structure and ground state.", "A non-collinear magnetic order, of which none was calculated, may be lower.", "r²SCAN can give a metal moments that are too large, or that the real one lacks, and can choose the wrong order."], "structure": {"cell": {"a": 6.536, "c": 3.522}, "sites": [["Nb", "4g", 0.1719, 0.6719, 0], ["V", "2b", 0, 0, 0.5], ["Si", "4h", 0.3706, 0.8706, 0.5]], "relaxed_in": "r²SCAN", "starting_structure": "a calculated one from the Alexandria database"}, "values": {"filled_shells": {"Nb 4d": {"electrons_per_atom": 4.5, "centre_eV": -2.83, "lower_mark_eV": -6.5, "upper_mark_eV": -0.8}, "V 3d": {"electrons_per_atom": 3.9, "centre_eV": -1.81, "lower_mark_eV": -4.1, "upper_mark_eV": -0.4}, "Si 3p": {"electrons_per_atom": 2.8, "centre_eV": -4.09, "lower_mark_eV": -7.0, "upper_mark_eV": -2.1}}, "states_at_the_fermi_level_per_eV_per_atom": 0.4, "mean_states_per_eV_per_atom_in_ranges_from_the_fermi_level": {"−1.5 to 0 eV": 0.56, "−0.3 to 0 eV": 0.42, "0 to 0.3 eV": 0.47, "0 to 1.5 eV": 0.72}, "shares_at_the_fermi_level_percent": {"V 3d": 47, "Nb 4d": 43, "Si 3p": 5, "the rest": 5}, "states_at_the_fermi_level_per_eV_per_atom_of_its_element": {"Nb 4d": 0.43, "V 3d": 0.95, "Si 3p": 0.046}}, "ground_state": {"method": "r²SCAN", "program": "our DFT code", "energy_above_hull_meV_per_atom": 27, "magnetic_order": "ferromagnetic"}, "notes_on_the_results": {"notes": ["Within 1.5 eV of the Fermi level the density of states, per eV and atom and averaged over about 0.1 eV, is highest (1.03) at +1.15 eV. Within 1.5 eV of the Fermi level it is lowest (0.39) at −0.60 eV."]}, "run_times": {"this_property": ["Our DFT code, r²SCAN single point with density of states (10 atoms, 360 k-points, 1,900-point k-mesh for the density of states, spin-polarised): 39 s on 16 vCPUs (AMD EPYC)."]}}